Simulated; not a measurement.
{"formula": "Lu(OH)2Cl", "space_group": "Pnma", "property": "lattice thermal conductivity", "of": {"temperature_K": 600}, "method": {"name": "the phonons' Boltzmann equation with three-phonon, four-phonon and isotope scattering, and wave-like tunnelling between branches, on forces from r²SCAN+rVV10", "program": "The DFT code, phono3py 4.13 and FourPhonon 1.3, with our own scripts for the force constants", "known_error": "In our tests near 300 K, some in PBEsol, crystals that were too anharmonic for this method or had imaginary modes came out at 0.3 to 4 times the measured value."}, "notes": ["Wavevectors q are in the reciprocal axes of the conventional cell.", "The remaining notes are on the crystal's structure and ground state.", "The gap in r²SCAN+rVV10 is typically 20 to 30% too narrow, by our tests."], "caution": "Some of these results are doubtful; see the notes after them.", "values": {"conductivity_W_per_m_K": null}, "structure": {"cell": {"a": 12.556, "b": 3.493, "c": 6.138}, "sites": [["Lu", "4c", 0.0537, 0.25, 0.2498], ["O", "4c", 0.0468, 0.25, 0.6306], ["O", "4c", 0.4197, 0.25, 0.5002], ["H", "4c", 0.1181, 0.25, 0.6919], ["H", "4c", 0.3465, 0.25, 0.4508], ["Cl", "4c", 0.2875, 0.25, 0.8877]], "relaxed_in": "r²SCAN+rVV10", "starting_structure": "a measured one from the Crystallography Open Database"}, "ground_state": {"method": "r²SCAN+rVV10", "program": "dft", "energy_above_hull_meV_per_atom": 0, "magnetic_order": "none"}, "notes_on_the_results": {"notes": ["The conductivity isn't settled, since the calculation gives its phonons a mean width of 21.4% of their frequencies, counting none as over 100%, which is too wide for the method, whose limit is 8%. That width may be the method's error, since the crystal has stiff bonds, with phonons up to 3703 cm⁻¹, and where such bonds swing, as in a molecular ion, this method can overstate four-phonon scattering. Without four-phonon scattering, whose calculated rates are unsure once they are so high, the mean width would be 3.1%. The fitted force constants give no imaginary phonon.", "Much of the heat would pass by tunnelling between modes, which this method overestimates in a crystal of weakly bound layers, chains or molecules. The solution itself came to 2.86 W/(m K), as a mean over directions. That and the figures below may be far off, and count as no values. In our tests, crystals that were too anharmonic mostly came out at 0.4 to 0.9 times their measured conductivities, but CuI at 4 times. The force constants were fitted to the forces in 58 randomly displaced supercells, with Born charges found by perturbation theory with r²SCAN.", "By direction, the solution came to 2.09 W/(m K) along a, 3.95 along b and 2.54 along c. The lowest isn't settled, since much of it is tunnelling between modes, which this method overestimates across weakly bound layers or chains.", "The heat capacity is 2.99 MJ/(m³ K). In displacements as large as classical thermal motion's, the cubic forces are 24% of the harmonic ones. The strongest bonds set that figure, which says little of a loosely held atom. Over all the modes, most of which carry little heat, the phonons' widths are on average 21.4% of their frequencies, and would be 3.1% without four-phonon scattering. Four-phonon collisions make 18% of the scattering of those that carry the heat.", "Half of the heat is carried by phonons below 55 cm⁻¹, and nine tenths below 163, in a spectrum that reaches 3703 and whose widest gap runs from 892 to 3652. Half is carried by free paths of over 9.8 nm, in modes that hold 1.1% of the heat capacity. Half is carried by phonons that are faster than 2.3 km/s, and half by those that live longer than 4.2 ps. These medians follow whichever modes still carry the heat, so more scattering can raise them.", "By frequency, in steps of 50 cm⁻¹ from zero, the shares of the heat are 46, 24, 15, 8, 1, 1 and 2%, with 4% above 350. By branch, counted from the lowest at each wavevector, the first 6 carry 14, 16, 16, 8, 11 and 4%, and the other 66 together 29%.", "These are the 8 modes with the largest shares of the heat on this mesh of 273 wavevectors, each with its number of equivalent wavevectors, its frequency, speed and lifetime, and their joint share: branch 3 at q = (0, 1/13, 0), ×2, 38 cm⁻¹, 5.1 km/s, 32 ps, 7.3%; branch 2 at q = (0, 1/13, 1/7), ×4, 28 cm⁻¹, 2.6 km/s, 29 ps, 3.1%; branch 3 at q = (0, 0, 1/7), ×2, 33 cm⁻¹, 4.0 km/s, 20 ps, 3.0%; branch 2 at q = (1/3, 1/13, 0), ×4, 28 cm⁻¹, 2.3 km/s, 27 ps, 2.6%; branch 1 at q = (1/3, 1/13, 1/7), ×8, 33 cm⁻¹, 2.3 km/s, 14 ps, 2.4%; branch 4 at q = (1/3, 0, 0), ×2, 35 cm⁻¹, 3.5 km/s, 15 ps, 2.2%; branch 1 at q = (1/3, 0, 1/7), ×4, 30 cm⁻¹, 2.4 km/s, 20 ps, 2.1%; branch 5 at q = (1/3, 1/13, 1/7), ×8, 57 cm⁻¹, 3.9 km/s, 4.3 ps, 2.0%. The modes nearest Γ also stand for the longer waves that the mesh misses, so their shares, and those of the lowest frequencies, depend on the mesh. The four-phonon rates are sampled at random, so the lifetime and share of a mode that is scattered mostly that way can be far off.", "It would be 26% higher without four-phonon scattering, the same with one isotope of each element, and 2% lower by relaxation times, which treat every collision as resisting the flow. Tunnelling between modes gives 26% of it, or 0.73 W/(m K), which is left out of the shares of the heat above. Our own correction for the longest sound waves, which phono3py's mesh samples poorly, gives 11% of the conductivity. In grains of 100 nm, whose walls scatter every phonon, it is 2.43 W/(m K), or 85% as much. That includes 0.73 W/(m K) of tunnelling, which was calculated again with the walls' scattering added to the modes' widths. Of the heat in those grains, tunnelling aside, half is carried below 70 cm⁻¹ and nine tenths below 173, and the lowest three branches carry 39%. Tunnelling isn't calculated again for the mean values without four-phonon scattering and with one isotope of each element, but is held at 0.73 W/(m K).", "By the fitted force constants, the lowest optical mode at Γ is 37 cm⁻¹, moving the atoms mostly along c, with 83% of its kinetic energy on Lu and 13% on O; and the lowest mode of the waves that double the cell, at q = (1/2, 0, 0), is 25 cm⁻¹, moving the atoms mostly along c, with 76% of its kinetic energy on Lu and 13% on O. Under 40 cm⁻¹ the fit can be off by tens of cm⁻¹, and can hide a weak instability. A mode can be low because its atoms are heavy, so these shares needn't show which atom is held most loosely.", "At 600 K its phonons are strongly damped. Heat then also shifts their frequencies, which is left out, and can change the value by a third or more. The widths and the four-phonon share may be too high, and the conductivity too low, since the crystal has stiff bonds, with phonons up to 3703 cm⁻¹, and where such bonds swing, as in a molecular ion, this method can overstate four-phonon scattering. Hydrogen's zero-point motion is large, and its effect on the force constants is left out. In our test, r²SCAN gave LiH 1.5 times its measured conductivity, and NaH 3 times a pressed pellet's.", "A separate calculation of its harmonic spectrum, by frozen waves, found no imaginary mode at its own wavevectors."]}, "run_times": {"this_property": ["Drawing of randomly displaced supercells: 2 s on 4 vCPUs (AMD EPYC).", "r²SCAN+rVV10 single point, 62 runs: from 7 s (96 atoms, 2 k-points) to 26 s (120 atoms, 6 k-points) on 16 vCPUs, summing to 13 min.", "r²SCAN DFPT permittivity and Born charges with their ground state (24 atoms, 36 k-points, further k-points of its own for the field's response): 14 s on 16 vCPUs (AMD EPYC).", "phono3py and FourPhonon, phonon Boltzmann transport with three-phonon scattering and randomly sampled four-phonon processes, after a fit of force constants to given forces (24 atoms, 273 three-phonon q-points): 3.7 min on 16 vCPUs (AMD EPYC).", "Together these used 4.4 vCPU-hours."]}}